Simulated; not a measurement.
{"formula": "V5Mo3", "space_group": "Cmmm", "property": "optical response and colour of a metal", "method": {"name": "r²SCAN", "program": "our DFT code", "known_error": "In our tests on 21 metals, its reflectance near 633 nm missed the measured one by 4 percentage points in the median, but by 19 to 28 in copper, TiN and AuAl₂, and in an earlier test by 38 in VN."}, "notes": ["The spectrum is that of independent particles, without local fields or spin–orbit coupling. The free electrons' damping isn't calculated, but taken as 0.1 eV. The transitions between bands are smeared by 0.1 eV, and their lifetimes, which would smooth peaks and dips, are left out.", "A reflectance is a flat surface's at normal incidence, and the colour is that of its mirror reflection in daylight. They and ε are means over polarisations. The film is free-standing and has that mean ε, and the sunlight is AM1.5G. The sphere is far smaller than the wavelength, and a value for a range is a mean over photon energy. The dip is the lowest clear local minimum from 390 to 750 nm, and its place is only rough.", "The lowest plasmon is taken as the first energy at which ε₁ rises through zero with an ε₂ under 2, or under 5 if that zero is sharp. The strongest peak of energy loss can lie far higher. Over 8 eV ε₁ often grazes zero, so the plasmon can be many eV wide, and another zero could have counted. Its energy hasn't been tested against measurement."], "values": {"unscreened_plasma_energy_of_free_electrons_eV": 6.71, "least_unscreened_plasma_energy_over_polarisations_eV": 6.47, "polarisation_of_plasmon_and_onset": "none, as they are those of the mean ε", "lowest_plasmon_eV": 11.07, "interband_onset_eV": null, "reflectance_percent": {"450 nm": 54, "550 nm": 60, "633 nm": 60, "650 nm": 61}, "permittivity_at_633_nm": {"ε1": -2.3, "ε2": 28}, "dip_in_reflectance": {"wavelength_nm": 420, "reflectance_percent": 53}, "interband_ε2": {"0.5 eV": 71, "0.75 eV": 38, "1 eV": 30, "1.25 eV": 30, "1.5 eV": 32, "2 eV": 27, "3 eV": 23, "5 eV": 13}, "plasmonic_quality_−ε1/ε2_at_633_nm": 0.08, "colour_CIELAB": {"L*": 81, "a*": -1, "b*": 5, "C*": 5}, "sunlight_absorbed_by_an_opaque_piece_percent": 34, "daylight_through_a_10_nm_film_percent": 16, "width_of_hyperbolic_range_eV": 0.0, "absorption_of_a_small_sphere_in_water_um2_per_um3": {"400 to 700 nm": 10, "700 to 1350 nm": 4.0}, "mean_interband_ε2_from_800_to_2500_nm": 36}, "structure": {"cell": {"a": 8.413, "b": 8.798, "c": 3.046}, "sites": [["V", "2a", 0, 0, 0], ["V", "4e", 0.25, 0.25, 0], ["V", "4h", 0.2523, 0, 0.5], ["Mo", "2b", 0.5, 0, 0], ["Mo", "4j", 0, 0.2444, 0.5]], "relaxed_in": "r²SCAN", "starting_structure": "a calculated one from the Alexandria database"}, "ground_state": {"method": "r²SCAN", "program": "our DFT code", "energy_above_hull_meV_per_atom": 24, "magnetic_order": "none"}, "repeats": [{"of": "a metal's optical spectrum", "report": ["Where the record gives no value, any figure that this repeat has for it isn't a value either.", "Optical spectrum by independent particles, in VASP with r²SCAN, on the structure that r²SCAN relaxed in our DFT code, without local fields or spin–orbit coupling. It takes from our DFT code what the highest bands add to ε₁. The free electrons' damping isn't calculated, but taken as 0.1 eV. VASP smears the transitions by 0.25 eV, against 0.1 in our DFT code, so more of the lowest ones' absorption can show at 0.5 eV.", "The free electrons' plasma energy is 6.55 eV (6.3 along a, 6.6 along b and 6.8 along c). The mean ε₁ first rises through zero at 2.63 eV, but with an ε₂ of 22 that is too damped to count as a plasmon. The lowest zero that is sharp, or has little loss, is the plasmon at 11.05 eV.", "The transitions between bands give a mean ε₂ of 103 at 0.5 eV, 34 at 1 eV, 27 at 2 eV, 23 at 3 eV and 13 at 5 eV. It is already over 1 at 0.3 eV, the lowest energy that is looked at, so no onset is given. A clear window, in which it stays under 1 just above the plasmon, is looked for only where the plasmon lies under 5 eV.", "At 633 nm (1.96 eV) the mean ε is −2.6 + 28i, so that −ε₁/ε₂ is 0.09, and a flat surface reflects 60%, as a mean over polarisations. By axis it reflects 61% along a, 58% along b and 62% along c, a contrast of 4 points.", "It reflects 54% at 450 nm, 59% at 550 nm and 61% at 650 nm, with a dip to 54% at 434 nm. In daylight that is a lightness L* of 81, with a* = 0 (red is positive and green negative) and b* = 4 (yellow is positive and blue negative), for a chroma of 4.", "An opaque piece absorbs 34% of sunlight (AM1.5G), and a free film 10 nm thick, with its ε averaged over directions, would pass 16% of daylight.", "A sphere of it in water, far smaller than the wavelength, has a cross-section for absorption, in μm² for each μm³, of 10 from 400 to 700 nm and 4.0 from 700 to 1350 nm, as means over photon energy. It has no strong, clear peak between 0.5 and 5 eV, but rises to 27 by 5 eV. The sphere's plasmon needs ε₁ near −3.5 and a small ε₂.", "From 800 to 2500 nm the transitions between bands give a mean ε₂ of 43. Within that range their ε₂ is 103 at 0.5 eV, 47 at 0.75 eV, 34 at 1 eV, 31 at 1.25 eV and 31 at 1.5 eV.", "From 2.20 eV to 2.71 eV, ε₁ is negative for one polarisation and positive for another, and that is the widest of several such stretches. But to count as hyperbolic it has to be larger in size than ε₂ in both, and no such range is 0.05 eV wide. Within that stretch it comes nearest at 2.58 eV, where ε is −1.6 + 24i along a, 1.5 + 22i along b and −1.4 + 23i along c.", "These values are from the mean of the spectra on several k-meshes, whose plasma energies are 6.5, 6.5 and 6.6 eV."]}], "notes_on_the_results": {"notes": ["The free electrons' plasma energy is 6.71 eV (6.5 along a, 6.8 along b and 6.8 along c). The mean ε₁ first rises through zero at 2.69 eV, but with an ε₂ of 21 that is too damped to count as a plasmon. The lowest zero that is sharp, or has little loss, is the plasmon at 11.07 eV.", "Up to 8 eV, the mean ε₂ of the transitions between bands has local peaks of 27 at 3.4 eV and 4.2 at 7.6 eV. It is already over 1 at 0.3 eV, the lowest energy that is looked at, so no onset is given. A clear window, in which it stays under 1 just above the plasmon, is looked for only where the plasmon lies under 5 eV.", "At 633 nm, depending on the polarisation, it reflects 61% along a, 58% along b and 62% along c, a contrast of 4 points.", "The absorption of a small sphere of it in water has no strong, clear peak between 0.5 and 5 eV, but rises to 27 μm² per μm³ by 5 eV. The sphere's plasmon needs ε₁ near −3.5 and a small ε₂.", "From 3.34 eV to 3.79 eV, ε₁ is negative for one polarisation and positive for another, and that is the widest of several such stretches. But to count as hyperbolic it has to be larger in size than ε₂ in both, and no such range is 0.05 eV wide. Within that stretch it comes nearest at 3.44 eV, where ε is 1.6 + 26i along a, −1.7 + 26i along b and −0.18 + 29i along c.", "The remaining notes are on the crystal's structure and ground state.", "Another structure of this formula, one from OQMD in space group P4/mmm, lies 12 meV per atom below the crystal."]}, "run_times": {"this_property": ["Our DFT code, r²SCAN single point with independent-particle optics (8 atoms, 500 k-points, 132 bands, k·p interpolation between the k-points): 1.9 min on 4 vCPUs (AMD EPYC)."]}}